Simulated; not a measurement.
{"formula": "KAlH4P4O14", "space_group": "P-1", "property": "effective masses", "method": {"name": "r²SCAN+rVV10 without spin–orbit coupling or phonons, as the bare bands' conductivity masses, averaged over each edge's carriers at 300 K", "program": "The DFT code and BoltzTraP2 26.3.1", "known_error": "We have no test on bands as narrow as its holes', whose masses depend strongly on the functional, and whose real carriers often hop as small polarons, while in our tests the electrons' masses of 12 semiconductors were 8% off HSE06's."}, "notes": ["A carrier's mass is the harmonic mean over directions.", "The distance to the next band is the least at one k-point, among the states within 0.1 eV of the edge.", "Coordinates of k are in the reciprocal axes of the conventional cell.", "The remaining notes are on the crystal's structure and ground state.", "The gap in r²SCAN+rVV10 is typically 20 to 30% too narrow, by our tests."], "structure": {"cell": {"a": 4.849, "b": 7.377, "c": 7.648, "alpha": 82.54, "beta": 84.25, "gamma": 74.63}, "sites": [["K", "1a", 0, 0, 0], ["Al", "1c", 0, 0.5, 0], ["H", "2i", 0.1224, 0.7878, 0.4156], ["H", "2i", 0.3093, 0.9965, 0.616], ["P", "2i", 0.3156, 0.2368, 0.3175], ["P", "2i", 0.4214, 0.6085, 0.2294], ["O", "2i", 0.1667, 0.2779, 0.1478], ["O", "2i", 0.1638, 0.1614, 0.4794], ["O", "2i", 0.2483, 0.629, 0.0709], ["O", "2i", 0.2644, 0.4111, 0.8129], ["O", "2i", 0.3054, 0.7807, 0.3364], ["O", "2i", 0.3696, 0.4319, 0.3606], ["O", "2i", 0.3817, 0.8982, 0.7174]], "relaxed_in": "r²SCAN+rVV10", "starting_structure": "a calculated one from the Materials Project"}, "values": {"electron_mass_mₑ": 0.53, "electron_masses_by_direction_mₑ": {"at 24° from [01−1]": 0.5, "at 28° from the normal to the bc plane": 0.53, "at 8° from [101]": 0.56}, "electron_mass_within_layers_mₑ": 0.52, "electron_density_of_states_mass_mₑ": 0.52, "effective_density_of_conduction_states_at_300_K_per_cm3": 9.5e+18, "conduction_bottom_at": "Γ", "distance_to_the_next_conduction_band_eV": 1.89, "hole_mass_mₑ": 4.3, "hole_masses_by_direction_mₑ": {"at 9° from [1−11]": 2.0, "at 26° from the normal to the bc plane": 6.2, "at 7° from [111]": 31}, "hole_mass_within_layers_mₑ": 5.1, "hole_density_of_states_mass_mₑ": 8.0, "effective_density_of_valence_states_at_300_K_per_cm3": 5.7e+20, "valence_top_at": "zone-boundary point k = (0.5, 0, 0.5)", "distance_to_the_next_valence_band_eV": 0.11}, "ground_state": {"method": "r²SCAN+rVV10", "program": "dft", "energy_above_hull_meV_per_atom": 0, "magnetic_order": "none"}, "run_times": {"this_property": ["r²SCAN+rVV10 single point with band energies, 5 runs (24 atoms, 40 k-points): from 13 s (bands at 261 k-points) to 21 s (bands at 320 k-points) on 16 vCPUs (AMD EPYC), summing to 82 s.", "BoltzTraP2, band interpolation and Boltzmann transport (24 atoms, 6 bands, 632 irreducible k-points): 13 s on 4 vCPUs (AMD EPYC).", "Together these used 23 vCPU-minutes."]}}